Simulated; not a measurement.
{"formula": "BaCu2GeSeS3", "space_group": "P1", "property": "electronic permittivity and Born charges", "method": {"name": "HSE06 perturbation theory, with the ions held, on the structure from r²SCAN", "program": "dft", "known_error": "In our tests of HSE06 on 19 crystals without moments, the electronic permittivity was typically 2% from the measured one, and at worst 35% too low."}, "notes": ["The indices and the reflectance, at normal incidence, hold well below the gap and above the vibrations, and the polarisability is by Clausius and Mossotti's relation. A single permittivity is a mean over directions, and the single index and the reflectance follow from the mean electronic permittivity. The principal indices are listed lowest first, and the birefringence is their spread.", "Tensors have x along a and y in the plane of a and b, and a Born tensor is that of the atom at its site's listed position, with a row for each direction of the field. An element's sites are numbered in the structure's order.", "The structure's stability wasn't tested in HSE06.", "The remaining notes are on the crystal's structure and ground state.", "r²SCAN puts Cu's and Ag's filled d levels too high, so such a compound's gap is typically 0.6 to 1.1 eV too narrow, and can close."], "caution": "Some of these results are doubtful; see the notes after them.", "structure": {"cell": {"a": 6.283, "b": 6.287, "c": 6.332, "alpha": 60.86, "beta": 80.69, "gamma": 61.14}, "sites": [["Ba", "1a", 0, 0, 0], ["Cu", "1a", 0.3333, 0.4901, 0.6599], ["Cu", "1a", 0.6691, 0.4962, 0.3522], ["Ge", "1a", 0.5043, 0.9819, 0.513], ["Se", "1a", 0.4884, 0.3818, 0.1643], ["S", "1a", 0.1747, 0.9377, 0.5024], ["S", "1a", 0.5076, 0.0394, 0.8345], ["S", "1a", 0.8398, 0.6135, 0.5195]], "relaxed_in": "r²SCAN", "starting_structure": "a calculated one from the Open Quantum Materials Database"}, "values": {"electronic_permittivity": 5.56, "refractive_index": 2.36, "principal_refractive_indices": [2.288, 2.324, 2.456], "birefringence": 0.168, "reflectance_below_the_gap": 0.163, "electronic_polarisability_Å3_per_formula_unit": 27.4, "electronic_permittivity_tensor": [[5.43, 0.33, -0.03], [0.33, 5.85, 0.04], [-0.03, 0.04, 5.38]], "born_charges_e": [{"site": "Ba", "mean": 2.79, "tensor": [[2.88, -0.43, -0.04], [-0.43, 2.45, 0.01], [-0.06, 0.02, 3.05]]}, {"site": "Cu1", "mean": 0.76, "tensor": [[0.86, 0.04, 0.23], [0.01, 0.63, 0.11], [0.23, 0.09, 0.8]]}, {"site": "Cu2", "mean": 0.68, "tensor": [[0.6, -0.04, 0.05], [-0.02, 0.78, -0.09], [0.05, -0.13, 0.66]]}, {"site": "Ge", "mean": 2.72, "tensor": [[2.59, 0.27, -0.31], [0.35, 3.09, 0.1], [-0.31, 0.05, 2.47]]}, {"site": "Se", "mean": -1.59, "tensor": [[-1.17, 0.13, 0.23], [0.1, -1.82, 0.24], [0.04, 0.04, -1.76]]}, {"site": "S1", "mean": -1.8, "tensor": [[-2.2, 0.14, -0.16], [-0.18, -1.59, -0.3], [-0.13, -0.27, -1.6]]}, {"site": "S2", "mean": -1.8, "tensor": [[-1.83, -0.27, -0.14], [-0.24, -1.43, -0.41], [0, -0.13, -2.13]]}, {"site": "S3", "mean": -1.77, "tensor": [[-1.71, 0.17, 0.13], [0.41, -2.11, 0.34], [0.18, 0.32, -1.48]]}]}, "ground_state": {"method": "r²SCAN", "program": "dft", "energy_above_hull_meV_per_atom": 49, "magnetic_order": "none"}, "notes_on_the_results": {"notes": ["Those differ slightly, which adds to the error of any difference between the runs, and can by itself fail a check.", "The field's k-mesh was a little too coarse. So HSE06's response is corrected by two thirds of the change that r²SCAN shows from that mesh to a converged one, since HSE06's electronic permittivity changed by about that share in our tests. Uncorrected, the mean electronic permittivity is 5.45.", "Where the gap without exact exchange is narrow or closed, as it is here, HSE06's electronic permittivity can be far off.", "The remaining notes are on the crystal's structure and ground state.", "In a separate calculation of its elastic constants at 0 K, a strain lowered the structure's energy, so it came out mechanically unstable. These values are for it undistorted."]}, "run_times": {"this_property": ["HSE06 single point (8 atoms, 48 k-points): 40 s on 16 vCPUs (Intel Xeon).", "HSE06 DFPT permittivity and Born charges with their ground state (8 atoms, 48 k-points): 17 min on 16 vCPUs (Intel Xeon).", "r²SCAN DFPT permittivity and Born charges with their ground state (8 atoms, 48 k-points): 83 s on 16 vCPUs (Intel Xeon).", "r²SCAN DFPT permittivity and Born charges with their ground state (8 atoms, 6×6×6 k-mesh, further k-points of its own for the field's response): 2.8 min on 16 vCPUs (Intel Xeon).", "Together these used 6.0 vCPU-hours."]}}